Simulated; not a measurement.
{"formula": "CeRh4B4", "space_group": "P4_2/nmc", "property": "Bader charges", "method": {"name": "r²SCAN, with Bader's analysis of the density", "program": "our DFT code", "known_error": "In our tests on over 100 crystals, our DFT code's and VASP's mean charges of an element differed by 0.01 e in the median, and by about 0.3 e at most, in perchlorates, where our DFT code's match a calculation with all the electrons."}, "notes": ["A Bader charge is not an oxidation state: in a salt it's usually smaller, and in an alloy it also counts how the atoms share the space.", "Our own script averages the atoms' charges, and gives any maximum of the density on a bond between two like atoms of a non-metal or metalloid to those atoms.", "Electrons between the atoms, as in an electride, count as an atom's unless the density has a maximum there.", "The remaining notes are on the crystal's structure and ground state.", "A real form can lie above another if it is made at high pressure or temperature. DFT can also misrank two forms, as r²SCAN puts rutile above anatase, and hcp Co above bcc.", "r²SCAN leaves the 4f electron of trivalent Ce at the Fermi level, which can make an insulator a metal. A partly filled 4f shell has several states in r²SCAN, and a calculation can end in one that is up to 0.1 eV per atom above the lowest."], "caution": "The crystal's structure or ground state is in some doubt; see the notes after the results.", "values": {"mean_charges_e": {"Ce": 1.66, "Rh": -0.28, "B": -0.13}, "mean_basin_volumes_Å3": {"Ce": 16.9, "Rh": 14.6, "B": 7.8}}, "structure": {"origin_choice": 2, "cell": {"a": 5.339, "c": 7.485}, "sites": [["Ce", "2a", 0.75, 0.25, 0.75], ["Rh", "8g", 0.25, -0.0001, 0.605], ["B", "8g", 0.25, 0.0814, 0.901]], "relaxed_in": "r²SCAN", "starting_structure": "a calculated one from the Materials Project"}, "ground_state": {"method": "r²SCAN", "program": "our DFT code", "energy_above_hull_meV_per_atom": 51, "magnetic_order": "antiferromagnetic"}, "notes_on_the_results": {"notes": ["The remaining notes are on the crystal's structure and ground state.", "Another structure of this formula, one built by analogy with a form of CeIr₄B₄, in space group P4_2/n, lies 37 meV per atom below the crystal.", "Only some starts reach its moments, and DFT often gives such a metal moments that the real one lacks, so this one's may not be real."]}, "run_times": {"this_property": ["Our DFT code, r²SCAN single point with Bader charges (36 atoms, 200 k-points, spin-polarised): 3.0 min on 16 vCPUs (AMD EPYC)."]}}